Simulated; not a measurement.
{"formula": "CaTh(BO3)2", "space_group": "R-3", "property": "refractive index and optical absorption", "method": {"name": "r²SCAN by independent particles, moved to HSE06's gap, without excitons, local fields, phonons or spin–orbit coupling", "program": "dft", "known_error": "In our tests on 54 crystals with direct gaps over 1.2 eV, it missed the refractive index measured below the gap by 3% on average, while Abbe numbers were about a quarter too high, and absorption near the edge was often only half the measured."}, "notes": ["The onsets share the error of HSE06's gap. In our tests on 19 crystals other than halides to which it gave over 6 eV, HSE06 missed the measured gap, mostly an edge of absorption, by 0.65 eV on average, and was usually too narrow.", "The remaining notes are on the crystal's structure and ground state.", "The gap in r²SCAN is typically 20 to 30% too narrow, by our tests."], "structure": {"cell": {"a": 5.067, "c": 17.219}, "sites": [["Ca", "3a", 0, 0, 0], ["Th", "3b", 0, 0, 0.5], ["B", "6c", 0, 0, 0.25], ["O", "18f", 0.0012, 0.2726, 0.2488]], "relaxed_in": "r²SCAN", "starting_structure": "a calculated one from the Alexandria database"}, "values": {"refractive_index_at_long_wavelengths": 1.73, "electronic_permittivity": 3.0, "refractive_index_at_589_nm": 1.75, "refractive_index_at_589_nm_by_polarisation": {"across c": 1.77, "along c": 1.71}, "birefringence_at_long_wavelengths": 0.062, "birefringence_at_589_nm": 0.065, "abbe_number": 62, "onset_of_direct_absorption_at_1_per_μm_eV": 6.97, "onset_above_band_gap_eV": 0.16, "onset_of_direct_absorption_at_10_per_μm_eV": 7.23, "direct_absorption_at_589_nm_per_μm": 0, "efficiency_of_an_ideal_solar_cell_0.5_μm_thick_by_direct_absorption_percent": 0.0}, "ground_state": {"method": "r²SCAN", "program": "dft", "energy_above_hull_meV_per_atom": 54, "magnetic_order": "none"}, "notes_on_the_results": {"notes": ["Every transition is moved up by 1.38 eV, which makes the least direct gap 6.81 eV, as in HSE06. That is also its band gap.", "The transition across r²SCAN's least direct gap, at Γ, is forbidden or nearly so: its Kane energy 2|p|²/m is under 0.01 eV. The first transition at that point whose mean Kane energy is 1 eV or more lies 1.40 eV higher.", "Some polarisation reaches 1 per μm at 6.92 eV, and at 7.24 eV all of them do, a spread of 0.32 eV. By axis, it is first reached at 6.92 eV across c and 7.24 eV along c.", "Up to 14 eV, the mean ε₂, smoothed by 0.1 eV, has peaks of 4.8 at 9.7 eV and 3.6 at 12.7 eV."]}, "run_times": {"this_property": ["HSE06 single point with band energies (10 atoms, 50 k-points, bands at 2 k-points): 18 s on 16 vCPUs (Intel Xeon).", "r²SCAN single point with independent-particle optics (10 atoms, 196 k-points, 78 bands, k·p interpolation between the k-points): 59 s on 4 vCPUs (Intel Xeon).", "r²SCAN single point with independent-particle optics (10 atoms, 196 k-points, 1 k-point for the optics, 36 empty bands): 13 s on 4 vCPUs (Intel Xeon).", "Together these used 9.6 vCPU-minutes."]}}